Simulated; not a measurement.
{"formula": "TiGeTe4", "space_group": "Cmc2_1", "property": "Bader charges", "method": {"name": "r²SCAN+rVV10, with Bader's analysis of the density", "program": "our DFT code", "known_error": "In our tests on over 100 crystals, our DFT code's and VASP's mean charges of an element differed by 0.01 e in the median, and by about 0.3 e at most, in perchlorates, where our DFT code's match a calculation with all the electrons."}, "notes": ["Sites are numbered by element in the order of the structure's list, and are given only where an element's atoms differ by 0.05 e or more.", "A Bader charge is not an oxidation state: in a salt it's usually smaller, and in an alloy it also counts how the atoms share the space.", "Our own script averages the atoms' charges, and gives any maximum of the density on a bond between two like atoms of a non-metal or metalloid to those atoms.", "The values leave out spin–orbit coupling."], "caution": "The crystal's structure or ground state is in some doubt; see the notes after the results.", "values": {"mean_charges_e": {"Ti": 1.46, "Ge": 0.22, "Te": -0.42}, "charges_of_unlike_sites_e": {"Te1": -0.39, "Te2": -0.62, "Te3": -0.34, "Te4": -0.33}, "mean_basin_volumes_Å3": {"Ti": 11.1, "Ge": 18.9, "Te": 34.9}}, "structure": {"cell": {"a": 3.906, "b": 16.006, "c": 10.859}, "sites": [["Ti", "4a", 0, 0.1544, 0], ["Ge", "4a", 0, 0.2696, 0.1838], ["Te", "4a", 0, 0.1206, 0.7272], ["Te", "4a", 0, 0.2254, 0.4241], ["Te", "4a", 0, 0.3952, 0.6853], ["Te", "4a", 0, 0.4754, 0.4659]], "relaxed_in": "r²SCAN+rVV10", "starting_structure": "a calculated one, made by putting other elements into a structure from the Materials Project or the Crystallography Open Database and relaxing it with the learned potential PET-OMat"}, "ground_state": {"method": "r²SCAN+rVV10", "program": "our DFT code", "energy_above_hull_meV_per_atom": 8, "magnetic_order": "none"}, "notes_on_the_results": {"notes": ["The remaining notes are on the crystal's structure and ground state.", "In r²SCAN+rVV10, a gap as narrow as this crystal's is often half the real one, or less."]}, "run_times": {"this_property": ["Our DFT code, r²SCAN+rVV10 single point with Bader charges (12 atoms, 120 k-points): 52 s on 4 vCPUs (AMD EPYC)."]}}